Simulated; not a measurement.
{"material": "amorphous Ta₅₀Zr₃₀Te₂₀ oxide", "family": "optical oxide films and glasses", "design": {"base": "Ta", "second": "Zr", "second_percent": 30, "third": "Te", "third_percent": 20, "fourth": null, "fourth_percent": 0}, "nominal_atomic_percent": {"O": 69.23, "Ta": 15.38, "Te": 6.15, "Zr": 9.23}, "method": "One cell of this glass, which learned potentials quenched from the melt and DFT then relaxed. One cell's values scatter about the glass's. Springs kept the hot anions from pairing. So fast a quench leaves more disorder than a real glass has, and the composition may really crystallise or unmix. VASP then calculated the cells in r²SCAN+rVV10 at one k-point, without spin. A cell counts as relaxed if no force is over 0.15 eV/Å. A learned potential proposes how the ions follow a strain or a field, and directions in which it slides are pinned. That can leave one cell's modulus a fifth too high. The moduli are Voigt's averages, an upper bound. Neighbours are counted within 1.32 times the cation's usual distance to its three nearest anions, and their means are over the cations. The mean bond length averages each kind of bond's median. The formation energy is from the elements' crystals and molecules, whose runs had their own cutoff and k-meshes, with no correction. The electrons' responses are plain r²SCAN's. The spectrum is of independent electrons on a finer mesh, with the empty bands raised by HSE06's shift. Tauc's line is fitted where α is 30,000 to 200,000 per cm, and no gap is given where it ends well below the cells' lowest transitions. The index is at 633 nm, from ε∞ in a finite field, with that spectrum's dispersion.", "check_against_measurements": {"summary": "Against measurements on dense films and bulk glasses of oxides and oxynitrides, this method's mean error, and its root-mean-square error in a change, were: density 1% low and 5% (45 cases); Young's modulus 18% low and 21% (29 cases); index 1% high and 3% (34 cases); dielectric constant κ 3% low and 37% (76 cases); Tauc gap 13% low and 23% (31 cases, and 1 with no value). Over amorphous materials of all sorts, they were 1% high and 2% for 50 bond lengths, and 1% high and 13% for 53 coordination numbers. No formation energy or thermal conductivity was compared.", "properties": {"density": {"bar": "met", "least_change_taken_as_resolved": "12%"}, "Young's modulus": {"bar": "missed, with an error in a change of 21% (23% among films), against a bar of 11% and 64% for predicting no change", "least_change_taken_as_resolved": "26%"}, "refractive index": {"bar": "missed, with an error in a change of 4.1% among films, against a bar of 3.5% and 19% for predicting no change", "least_change_taken_as_resolved": "7%"}, "dielectric constant κ": {"bar": "missed, with an error in a change of 37% (45% among films), against a bar of 15% and 90% for predicting no change", "least_change_taken_as_resolved": "57%"}, "Tauc gap": {"bar": "missed, with an error in a change of 23%, against a bar of 9% and 39% for predicting no change", "least_change_taken_as_resolved": "26%"}, "mean bond length": {"bar": "missed, with an error in a change of 2.7% among films, against a bar of 2% and 22% for predicting no change", "least_change_taken_as_resolved": "4%"}, "mean coordination number": {"bar": "missed, with an error in a change of 13% (15% among films), against a bar of 10% and 69% for predicting no change", "least_change_taken_as_resolved": "17%"}}}, "known_limit": "In the comparison with measurements, five of nine films with much La or Zr had a calculated κ of 1.6 to 1.8 times the measured one, though two of LaLuO₃ had a third too little. So a rise in κ that comes from adding either may not be real.", "atoms_in_the_cell": {"O": 67, "Ta": 14, "Te": 7, "Zr": 9}, "density_g_per_cm3": 6.34, "youngs_modulus_gpa": 83.382, "mean_coordination": 5.533, "mean_bond_length_angstrom": 2.029, "formation_energy_ev_per_atom": -2.787, "bulk_modulus_gpa": 59.608, "shear_modulus_gpa": 32.909, "failures": [], "structure_from_the_learned_potential": {"cubic_cell_side_angstrom": 11.186, "positions_angstrom": {"O": [[2.881, 4.3, 8.148], [0.702, 9.792, 6.829], [3.095, 9.319, 5.131], [2.698, 4.673, 10.77], [4.786, 3.408, 0.617], [0.492, 3.455, 7.019], [7.375, 3.289, 10.965], [7.173, 4.45, 7.103], [6.7, 2.565, 5.194], [0.322, 4.511, 9.569], [6.683, 2.164, 8.362], [1.349, 7.181, 10.355], [9.78, 5.43, 7.209], [3.514, 4.547, 3.259], [9.209, 9.81, 3.218], [10.161, 1.458, 5.269], [6.745, 4.361, 2.941], [9.217, 10.194, 8.108], [4.41, 7.199, 3.697], [3.128, 9.699, 8.003], [9.3, 7.004, 0.042], [6.679, 8.44, 3.981], [0.637, 9.858, 3.72], [9.184, 2.917, 8.842], [5.484, 4.33, 9.333], [7.381, 10.901, 9.981], [5.318, 5.176, 5.28], [2.736, 8.529, 1.795], [7.698, 6.26, 5.241], [1.301, 10.595, 1.05], [5.305, 8.963, 6.78], [4.596, 2.843, 6.884], [9.301, 4.756, 1.365], [7.413, 8.758, 0.638], [2.26, 2.508, 2.06], [1.693, 6.82, 4.364], [10.935, 0.792, 7.699], [7.943, 5.612, 9.343], [8.948, 3.851, 4.447], [0.289, 3.563, 3.643], [2.425, 4.498, 5.701], [7.76, 8.422, 6.408], [11.085, 1.014, 2.404], [5.065, 0.461, 5.291], [9.616, 10.603, 0.591], [5.446, 11.163, 7.777], [7.769, 0.338, 6.563], [8.348, 8.012, 8.857], [2.661, 0.536, 6.658], [3.799, 6.734, 6.371], [3.522, 8.791, 10.468], [6.09, 8.578, 9.506], [0.21, 2.017, 10.882], [1.126, 6.273, 7.527], [0.045, 8.451, 1.317], [3.865, 6.322, 9.247], [2.703, 2.149, 4.731], [1.189, 10.053, 9.769], [1.813, 1.662, 8.61], [6.208, 6.227, 11.172], [10.397, 7.887, 5.37], [5.997, 6.668, 7.575], [9.323, 6.97, 2.848], [8.665, 2.202, 2.272], [3.988, 6.29, 1.171], [5.519, 0.765, 1.02], [2.985, 1.157, 11.106]], "Ta": [[1.339, 1.309, 0.937], [7.871, 3.684, 1.548], [7.569, 7.353, 10.468], [10.147, 2.429, 3.698], [7.189, 4.336, 4.869], [7.526, 3.723, 9.01], [3.221, 5.837, 4.705], [4.044, 10.408, 6.259], [1.826, 8.842, 11.162], [1.789, 5.56, 9.281], [10.726, 10.184, 2.197], [4.531, 5.11, 10.891], [6.111, 1.45, 6.687], [1.503, 10.915, 8.115]], "Te": [[10.448, 6.52, 1.444], [9.747, 10.998, 6.465], [4.801, 1.69, 10.815], [0.171, 5.213, 6.224], [4.512, 7.928, 1.932], [3.713, 2.675, 3.283], [7.7, 10.657, 0.609]], "Zr": [[7.269, 9.824, 8.098], [11.128, 2.627, 8.922], [5.834, 7.443, 5.451], [1.063, 8.634, 5.142], [4.42, 8.159, 8.595], [2.537, 2.666, 6.78], [4.777, 4.971, 7.439], [8.654, 8.17, 4.356], [8.122, 6.531, 7.403]]}}, "structure_relaxed_by_dft": {"cubic_cell_side_angstrom": 11.169, "positions_angstrom": {"O": [[2.878, 4.299, 8.112], [0.672, 9.775, 6.81], [3.077, 9.3, 5.1], [2.679, 4.676, 10.722], [4.764, 3.382, 0.58], [0.483, 3.445, 7.0], [7.394, 3.325, 10.963], [7.173, 4.448, 7.079], [6.71, 2.549, 5.19], [0.294, 4.532, 9.518], [6.661, 2.165, 8.38], [1.346, 7.169, 10.312], [9.757, 5.402, 7.175], [3.576, 4.507, 3.236], [9.163, 9.833, 3.195], [10.08, 1.441, 5.266], [6.731, 4.361, 2.959], [9.244, 10.194, 8.118], [4.403, 7.189, 3.677], [3.113, 9.691, 7.993], [9.302, 6.911, 0.049], [6.668, 8.445, 3.974], [0.613, 9.795, 3.725], [9.162, 2.911, 8.809], [5.48, 4.34, 9.31], [7.392, 10.895, 10.004], [5.313, 5.156, 5.263], [2.695, 8.493, 1.808], [7.681, 6.279, 5.232], [1.304, 10.584, 1.049], [5.269, 8.941, 6.768], [4.598, 2.834, 6.876], [9.333, 4.745, 1.454], [7.487, 8.76, 0.636], [2.308, 2.457, 2.097], [1.675, 6.778, 4.337], [10.917, 0.804, 7.652], [7.919, 5.631, 9.308], [8.948, 3.859, 4.426], [0.321, 3.513, 3.672], [2.411, 4.469, 5.664], [7.748, 8.447, 6.4], [11.074, 0.995, 2.421], [5.078, 0.446, 5.274], [9.605, 10.618, 0.586], [5.42, 11.149, 7.769], [7.779, 0.356, 6.619], [8.36, 8.031, 8.855], [2.638, 0.528, 6.633], [3.788, 6.705, 6.333], [3.525, 8.772, 10.474], [6.103, 8.576, 9.5], [0.193, 2.052, 10.896], [1.11, 6.262, 7.46], [0.032, 8.446, 1.272], [3.858, 6.321, 9.217], [2.78, 2.133, 4.724], [1.168, 10.022, 9.752], [1.798, 1.661, 8.591], [6.175, 6.255, 11.152], [10.363, 7.849, 5.403], [6.002, 6.673, 7.554], [9.347, 7.016, 2.835], [8.642, 2.165, 2.277], [3.955, 6.271, 1.18], [5.427, 0.748, 1.008], [2.941, 1.158, 11.04]], "Ta": [[1.336, 1.317, 0.954], [7.874, 3.686, 1.588], [7.58, 7.341, 10.461], [10.127, 2.407, 3.693], [7.192, 4.334, 4.904], [7.509, 3.73, 9.015], [3.218, 5.8, 4.665], [4.028, 10.389, 6.234], [1.808, 8.831, 11.152], [1.777, 5.572, 9.225], [10.711, 10.164, 2.195], [4.51, 5.109, 10.868], [6.098, 1.46, 6.694], [1.49, 10.901, 8.101]], "Te": [[10.456, 6.496, 1.455], [9.733, 10.965, 6.46], [4.756, 1.667, 10.767], [0.148, 5.176, 6.182], [4.47, 7.912, 1.918], [3.78, 2.642, 3.273], [7.709, 10.654, 0.648]], "Zr": [[7.288, 9.843, 8.135], [11.102, 2.632, 8.932], [5.811, 7.434, 5.444], [1.05, 8.576, 5.159], [4.424, 8.168, 8.607], [2.527, 2.66, 6.749], [4.774, 4.971, 7.416], [8.634, 8.193, 4.348], [8.131, 6.562, 7.385]]}}, "run_times": ["melt and quench on the learned potential PET-MAD-S 1.6 (with VASP's single points, to correct its pressure), 6 runs (97 to 104 atoms): 6,930 to 9,003 s each on 4 vCPUs (AMD EPYC).", "r²SCAN+rVV10 relaxation in VASP, 6 runs (97 to 104 atoms): 406 to 1,318 s each on 16 vCPUs (AMD EPYC, Intel Xeon).", "r²SCAN response to a field in VASP, 4 runs (101 to 104 atoms): 1,719 to 2,826 s each on 16 vCPUs (AMD EPYC).", "r²SCAN+rVV10 force constants in VASP, 4 runs (101 to 104 atoms): 612 to 1,186 s each on 16 vCPUs (AMD EPYC, Intel Xeon).", "r²SCAN+rVV10 elastic constants in VASP, 6 runs (97 to 104 atoms): 923 to 1,728 s each on 16 vCPUs (AMD EPYC, Intel Xeon).", "HSE06 levels in VASP, 4 runs (101 to 104 atoms): 278 to 330 s each on 16 vCPUs (AMD EPYC).", "r²SCAN optical spectrum in VASP, 4 runs (101 to 104 atoms): 677 to 971 s each on 16 vCPUs (AMD EPYC, Intel Xeon).", "r²SCAN response to a field in VASP (again, by damped steps, as the Born charges had missed their sum rule) (104 atoms): 8,076 s on 16 vCPUs (AMD EPYC)."]}